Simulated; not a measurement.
{"formula": "FrYS4", "space_group": "P4/nbm", "property": "spin–orbit splittings at the band edges", "method": {"name": "r²SCAN with spin–orbit coupling", "program": "dft", "known_error": "In our tests on 11 semiconductors with no atom heavier than tellurium, r²SCAN's split-off energies were typically 5% under the measured ones (in Carrier and Wei, arXiv:cond-mat/0403409), while its gaps are usually too narrow, and its spin splittings have had only one test against measurement (Sakano et al., arXiv:1205.3005)."}, "notes": ["The bands, and so the gap, were made self-consistent with spin–orbit coupling, with no atom moved.", "The crystal has an inversion, which with time reversal keeps every level twofold, so no band's spins are split.", "Coordinates of k are in the reciprocal axes of the conventional cell.", "The remaining notes are on the crystal's structure and ground state.", "Nearly all the compounds of Fr from which the hull is built are copies of like elements' compounds, so a missing competing phase is likelier than usual.", "The gap in r²SCAN+rVV10 is typically 20 to 30% too narrow, by our tests."], "values": {"r²SCAN_gap_without_the_coupling_eV": 1.39, "r²SCAN_gap_with_the_coupling_eV": 1.39, "valence_top_at": "Γ", "conduction_bottom_at": "near k = (0.28, 0.28, 0)", "valence_spin_splitting_meV": 0, "valence_spin_splitting_coefficient_α_eV_Å": 0, "conduction_spin_splitting_meV": 0, "conduction_spin_splitting_coefficient_α_eV_Å": 0}, "structure": {"origin_choice": 2, "cell": {"a": 5.953, "c": 8.735}, "sites": [["Fr", "2a", 0.25, 0.25, 0], ["Y", "2b", 0.25, 0.25, 0.5], ["S", "8m", 0.125, 0.875, 0.3158]], "relaxed_in": "r²SCAN+rVV10", "starting_structure": "a guess, made by putting other elements into another crystal's structure, with its cell estimated from like compounds, by learned potentials and a fit to DFT's volumes"}, "ground_state": {"method": "r²SCAN+rVV10", "program": "dft", "energy_above_hull_meV_per_atom": 0, "magnetic_order": "none"}, "notes_on_the_results": {"notes": ["Without the coupling, neither edge is a threefold level that lies clear of the other bands, so no split-off energy is given."]}, "run_times": {"this_property": ["r²SCAN single point, 2 runs (12 atoms): 11 s (36 k-points) and 14 s (150 k-points) on 4 vCPUs (Intel Xeon).", "r²SCAN single point with band energies (12 atoms, 36 k-points, bands at 65 k-points): 8 s on 16 vCPUs (Intel Xeon).", "r²SCAN single point with band energies (12 atoms, 36 k-points, bands at 17 k-points): 15 s on 4 vCPUs (Intel Xeon).", "r²SCAN+SOC single point with band energies (12 atoms, 36 k-points, with a search for the band edges over many further k-points): 6.2 min on 16 vCPUs (Intel Xeon).", "Together these used 1.7 vCPU-hours."]}}